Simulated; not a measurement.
{"formula": "PbFeO3", "space_group": "R-3", "property": "band gap", "method": {"name": "HSE06, without phonons or spin–orbit coupling", "program": "dft", "known_error": "In our tests HSE06 left no gap in two magnets that are measured to have one of about 1 eV or more."}, "notes": ["The calculation keeps the crystal's symmetry, so it could miss a gap that needs orbitals or charges to order, or atoms to pair.", "The remaining notes are on the crystal's structure and ground state.", "r²SCAN+U can choose the wrong magnetic order, or give one to a crystal that really has none."], "caution": "The crystal's structure or ground state is in some doubt; see the notes after the results.", "values": {"band_gap_eV": 0.0, "sizes_of_the_largest_moments_within_atomic_spheres_μB": {"Fe": 3.98, "Pb": 0.11}}, "measured": ["Measured on PbFeO3 (charge-ordered orthorhombic perovskite superstructure, Cmcm): ordered moment 3.8 μB (for Fe, 2 K, neutron powder diffraction)."], "structure": {"cell": {"a": 5.416, "c": 15.283}, "sites": [["Pb", "6c", 0, 0, 0.1314], ["Fe", "6c", 0, 0, 0.3445], ["O", "18f", 0.0151, 0.3886, 0.9263]], "relaxed_in": "r²SCAN+U (U = 2.5 eV on Fe)", "starting_structure": "a calculated one from the Alexandria database"}, "ground_state": {"method": "r²SCAN+U", "program": "dft", "energy_above_hull_meV_per_atom": 144, "band_gap_eV": 0.0, "band_gap_with_spin_orbit_eV": 0.0, "magnetic_order": "ferromagnetic"}, "notes_on_the_results": {"notes": ["It isn't counted as a half-metal in HSE06: the minority spin has a gap of 2.23 eV, but the Fermi level lies at or beyond its lower edge.", "The remaining notes are on the crystal's structure and ground state.", "The crystal comes out as a metal with its U, which suits insulators: a U favours moments, and an order of charges or orbitals that would open a gap can be missed."]}, "run_times": {"this_property": ["HSE06 single point with band energies, 2 runs (10 atoms, 5×5×5 k-mesh, bands at 4 k-points, spin-polarised): 78 to 96 s each on 16 vCPUs (Intel Xeon).", "PBEsol+U single point, 2 runs (10 atoms, 25 k-points, spin-polarised): 5 s each on 4 vCPUs (Intel Xeon).", "PBEsol+U search for the lowest filling of the orbitals (10 atoms, 25 k-points, spin-polarised, light settings): 4 s on 4 vCPUs (Intel Xeon).", "Together these used 47 vCPU-minutes."]}}